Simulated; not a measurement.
{"formula": "C22H8F8", "space_group": "P-1", "property": "point defect", "of": {"defect": "O on F's site", "site": ["F", "2i", 0.238, 0.7967, 0.226]}, "method": {"name": "r²SCAN+rVV10 supercell at one k-point, searched from several starting structures in PBEsol, relaxed in VASP, given its energies by single points in our DFT code, corrected for its size, and set against HSE06's band edges", "program": "VASP 6.6.1 for the supercells' structures, with our DFT code for their energies, our DFT code for the band edges and the permittivity, and pydefect 0.10.1 for the correction", "known_error": "Twenty-four acceptors' levels were 0.26 eV from measured ones on average, and mostly too deep; formation energies were 0.5 eV off for Schottky and Frenkel pairs, nearly all in halides, and a like calculation of neutral oxygen vacancies was 0.8 eV off. All those tests but the oxygen vacancies' had VASP's energies for the supercells, and not our DFT code's. The cells weren't relaxed again in our DFT code, which would usually change the energies only slightly. A capture's relaxation and emission peak are more sensitive to that."}, "notes": ["The remaining notes are on the crystal's structure and ground state.", "In a crystal of molecules, the gap in r²SCAN+rVV10 was typically 35 to 45% narrower than by G₀W₀ in our tests."], "caution": "Some of these results are doubtful; see the notes after them.", "values": {"host_band_gap_eV": 3.43, "stable_charges": [0, -1], "transition_levels": [{"charges": "0/-1", "above_valence_band_eV": 1.76, "below_conduction_band_eV": 1.67}], "formation_energy_with_fermi_level_at_valence_band_top_eV": {"+1": 1.37, "0": 0.6, "-1": 2.36}, "formation_energy_with_fermi_level_in_mid_gap_eV": 0.6, "growth_for_these_energies": {"favours_the_defect": "most", "chemical_potentials_from_elements_at_0_K_eV": {"O": -2.08, "F": -2.63}, "in_equilibrium_with": ["the phases into which the crystal would decompose, in its place", "elemental C", "solid HF from our own calculations", "solid CO₂ from the Materials Project", "solid (H₃O)(HF)₃F from the Materials Project"]}, "unpaired_electrons": {"0": 1, "-1": 0}, "capture_of_a_carrier": {"charge_before": -1, "captures": "hole", "zero_phonon_line_eV": 1.76, "relaxation_energy_eV": 0.2, "mean_phonon_energy_meV": 139, "huang_rhys_factor": null, "classical_barrier_to_nonradiative_capture_eV": null, "emission_peak_if_radiative_eV": 1.55, "emission_width_at_300_K_eV": 0.4}}, "structure": {"cell": {"a": 6.261, "b": 7.009, "c": 9.538, "alpha": 75.57, "beta": 72.26, "gamma": 86.93}, "sites": [["C", "2i", 0.03, 0.365, 0.2498], ["C", "2i", 0.0318, 0.4403, 0.1023], ["C", "2i", 0.0675, 0.8798, 0.1781], ["C", "2i", 0.0941, 0.9537, 0.022], ["C", "2i", 0.1316, 0.1075, 0.714], ["C", "2i", 0.1643, 0.4886, 0.937], ["C", "2i", 0.1804, 0.6365, 0.6391], ["C", "2i", 0.2952, 0.9411, 0.907], ["C", "2i", 0.3153, 0.0182, 0.7566], ["C", "2i", 0.3719, 0.5681, 0.678], ["C", "2i", 0.3688, 0.4917, 0.8305], ["H", "2i", 0.177, 0.3075, 0.2821], ["H", "2i", 0.1927, 0.695, 0.5204], ["H", "2i", 0.5201, 0.4409, 0.8586], ["H", "2i", 0.5299, 0.5762, 0.5888], ["F", "2i", 0.1514, 0.1753, 0.5672], ["F", "2i", 0.238, 0.7967, 0.226], ["F", "2i", 0.4729, 0.8512, 0.9413], ["F", "2i", 0.4935, 0.9927, 0.3501]], "relaxed_in": "r²SCAN+rVV10", "starting_structure": "a measured one from the Crystallography Open Database"}, "ground_state": {"method": "r²SCAN+rVV10", "program": "our DFT code", "energy_above_hull_meV_per_atom": 388, "magnetic_order": "none"}, "notes_on_the_results": {"notes": ["Charges from +1 to −1 were calculated, in a supercell of 114 atoms whose images lie 9.6 Å apart. There, at one mean-value k-point, away from Γ, VASP relaxed ten defect structures with PBEsol, and then, with r²SCAN+rVV10, the best at each charge that the defect held. A relaxation stops, often at its first step in the second functional, once it is predicted to gain under 4 meV more in the first or 8 meV in the second, and that gain is counted. One that runs out of steps may have up to 50 meV left. The size correction (after Kumagai and Oba) uses a static permittivity of 2.3 to 3.8 by axis. Of three sites it is on the one that is lowest at a charge of −1, by 0.02 and 0.04 eV in PBEsol. Its other charges were started only there, and on another site its levels may differ. Of the four sites that F has, only three were calculated.", "Aligned by the mean electrostatic potential, HSE06's valence-band top lies 0.29 eV below r²SCAN+rVV10's, and its conduction-band bottom 0.41 eV above r²SCAN+rVV10's, whose gap is 2.74 eV with the supercell's settings. Unless it is said below, a deep level stays put while those edges move, so its depth changes by that edge's shift.", "The formation energies and levels are from single points in our DFT code with r²SCAN+rVV10, at the same k-point, on the structures that VASP relaxed: the perfect cell's and the defect's at charges of +1, 0 and −1. The elements' energies are our DFT code's too, as the chemical potentials are. The structures, the spins, the orbitals that decide which states count and the relaxation that follows a capture are VASP's. So are r²SCAN's own gap and band edges above, and the energy by which the perfect crystal traps a carrier, which therefore compares only roughly with the energies here.", "At a charge of −1, it has 1 C at 1.27 Å, where F had 1 C at 1.34 Å. At a charge of 0, with one unpaired electron and 56% of the atoms' spin on one O and two C, it has 1 C at 1.24 Å, where F had 1 C at 1.34 Å.", "These energies put the crystal 388 meV per atom above its competing phases of other formulas, so it is taken as level with them, which narrows the chemical potentials' range or fixes them.", "At a charge of −1 the defect can capture a hole from the valence-band top, which frees 1.76 eV. The atoms then move, by 0.9 amu^½ Å in mass-weighted distance, and give 0.20 eV to phonons, so the emission peaks at 1.55 eV. Of that relaxation, 0.04 eV is the correction for the cell's size, mostly for the ions' polarisation beyond it. The motion and its forces are only those within the cell. By the forces that set off that motion, the phonons' mean energy is 139 meV. That makes the band 0.40 eV wide at half its height in the cold, and 0.40 eV at 300 K. The classical barrier to capture and the Huang–Rhys factor are too sensitive to the small forces that were left on the initial structure to be given. Any error in HSE06's gap passes into these energies. Stiff modes rule the phonons' mean energy, and far softer ones the atoms' motion, so a Huang–Rhys factor made from that energy couldn't be trusted. The hole is taken from its band's edge, though by this method it first traps itself in this crystal, by perhaps 0.18 eV, which would lower the zero-phonon line by as much. In our tests in GaN, this method's emission peaks were 0.15 to 0.9 eV too low.", "F₂, H₂ and O₂ are taken as no richer than at 1000 K and 1 bar, and all else is at 0 K. With the Fermi level less than 1.07 eV below the conduction-band bottom its energy is below zero, so it would form until it had pushed the Fermi level back. No growth is in equilibrium with so unstable a crystal. Its own atoms' chemical potentials are on average 0.39 eV higher than those that are used, and one element's may be many times that, which would shift the formation energies, but not the levels.", "At a charge of +1, where it isn't stable, the last carriers may be the band's own, which only so small a cell holds near the defect. Only the nearest neighbours are listed, so longer bonds may be left out. HSE06 often makes so wide a gap too narrow, by a few tenths of an eV or, in the widest, by over 2 eV, so levels may lie further from one edge or both than is given, and one just inside the true gap may be missed. The edges' error also passes into the formation energies of charged states, and of those with a shallow or localised carrier.", "The remaining notes are on the crystal's structure and ground state.", "Its volume ends 6% smaller than in the measured structure from which it began. The calculation leaves out thermal and zero-point expansion."]}, "run_times": {"this_property": ["Our DFT code, r²SCAN single point, 2 runs (38 atoms): 5 s (30 k-points) and 18 s (120 k-points) on 16 vCPUs (AMD EPYC).", "Our DFT code, r²SCAN single point with band energies, 3 runs (38 atoms): from 11 s (48 k-points, bands at 4 k-points) to 20 s (30 k-points, bands at 106 k-points) on 16 vCPUs, summing to 44 s.", "Our DFT code, HSE06 single point with band energies (38 atoms, 30 k-points, bands at 3 k-points): 4.3 min on 16 vCPUs (Intel Xeon).", "Our DFT code, r²SCAN DFPT Γ-point phonons, permittivity and Born charges with their ground state (38 atoms, 48 k-points, further k-points of its own for the field's response): 2.9 min on 16 vCPUs (Intel Xeon).", "pydefect, finite-size charge corrections, 13 runs: 2 to 6 s each on 4 vCPUs (AMD EPYC), summing to 35 s.", "Our DFT code, r²SCAN+rVV10 single point, 4 runs (114 atoms, 1 k-point): from 15 s to 47 s (charged cell) on 4 vCPUs (Intel Xeon), summing to 2.2 min.", "Our DFT code, r²SCAN+rVV10 single point with band energies (38 atoms, 48 k-points, bands at 4 k-points): 26 s on 4 vCPUs (Intel Xeon).", "Its runs, timed or not, include those on the perfect crystal, and any on an element, but not those behind its hull of competing phases."]}}